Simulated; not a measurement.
{"formula": "SrY2In3", "space_group": "P4/mmm", "property": "optical response and colour of a metal", "method": {"name": "r²SCAN", "program": "dft", "known_error": "In our tests on 21 metals, its reflectance near 633 nm missed the measured one by 4 percentage points in the median, but by 19 to 28 in copper, TiN and AuAl₂, and in an earlier test by 38 in VN."}, "notes": ["The spectrum is that of independent particles, without local fields or spin–orbit coupling. The free electrons' damping isn't calculated, but taken as 0.1 eV. The transitions between bands are smeared by 0.1 eV, and their lifetimes, which would smooth peaks and dips, are left out.", "A reflectance is a flat surface's at normal incidence, and the colour is that of its mirror reflection in daylight. They and ε are means over polarisations. The film is free-standing and has that mean ε, and the sunlight is AM1.5G. The sphere is far smaller than the wavelength, and a value for a range is a mean over photon energy.", "The lowest plasmon is taken as the first energy at which ε₁ rises through zero with an ε₂ under 2, or under 5 if that zero is sharp. The strongest peak of energy loss can lie far higher. Over 8 eV ε₁ often grazes zero, so the plasmon can be many eV wide, and another zero could have counted. Its energy hasn't been tested against measurement."], "structure": {"cell": {"a": 3.861, "c": 11.509}, "sites": [["Sr", "1a", 0, 0, 0], ["Y", "2g", 0, 0, 0.3419], ["In", "1d", 0.5, 0.5, 0.5], ["In", "2h", 0.5, 0.5, 0.1909]], "relaxed_in": "r²SCAN", "starting_structure": "a calculated one from the Alexandria database"}, "values": {"unscreened_plasma_energy_of_free_electrons_eV": 3.64, "least_unscreened_plasma_energy_over_polarisations_eV": 2.37, "polarisation_of_plasmon_and_onset": "across c", "lowest_plasmon_eV": 11.8, "interband_onset_eV": null, "reflectance_percent": {"450 nm": 60, "550 nm": 58, "633 nm": 59, "650 nm": 59}, "permittivity_at_633_nm": {"ε1": -4.6, "ε2": 21}, "interband_ε2": {"0.5 eV": 39, "0.75 eV": 44, "1 eV": 32, "1.25 eV": 31, "1.5 eV": 24, "2 eV": 20, "3 eV": 9.8, "5 eV": 4.5}, "plasmonic_quality_−ε1/ε2_at_633_nm": 0.22, "colour_CIELAB": {"L*": 81, "a*": 0, "b*": -1, "C*": 1}, "sunlight_absorbed_by_an_opaque_piece_percent": 40, "daylight_through_a_10_nm_film_percent": 22, "width_of_hyperbolic_range_eV": 0.0, "absorption_of_a_small_sphere_in_water_um2_per_um3": {"400 to 700 nm": 17, "700 to 1350 nm": 5.0}, "mean_interband_ε2_from_800_to_2500_nm": 34}, "ground_state": {"method": "r²SCAN", "program": "dft", "energy_above_hull_meV_per_atom": 20, "magnetic_order": "none"}, "notes_on_the_results": {"notes": ["The free electrons' plasma energy is 3.64 eV (4.1 across c and 2.4 along c). The plasmon is given for light polarised across c, where the crystal conducts best. That polarisation's ε₁ first rises through zero at 0.70 eV, but with an ε₂ of 27 that is too damped to count as a plasmon. The lowest zero that is sharp, or has little loss, is the plasmon at 11.80 eV.", "Up to 8 eV, the mean ε₂ of the transitions between bands has a local peak of 44 at 0.7 eV. For light polarised across c, the ε₂ of the transitions between bands is already over 1 at 0.3 eV, the lowest energy that is looked at, so no onset is given. A clear window, in which it stays under 1 just above the plasmon, is looked for only where the plasmon lies under 5 eV.", "The absorption of a small sphere of it in water has no strong, clear peak between 0.5 and 5 eV, but rises to 96 μm² per μm³ by 5 eV. The sphere's plasmon needs ε₁ near −3.5 and a small ε₂.", "From 0.73 eV to 1.22 eV, ε₁ is negative for one polarisation and positive for another, and that is the widest of several such stretches. But to count as hyperbolic it has to be larger in size than ε₂ in both, and no such range is 0.05 eV wide. Within that stretch it comes nearest at 0.92 eV, where ε is 10 + 32i across c and −25 + 44i along c."]}, "run_times": {"this_property": ["r²SCAN single point with independent-particle optics (6 atoms, 384 k-points, 192-point k-mesh for the optics, 102 bands, k·p interpolation between the k-points): 47 s on 4 vCPUs (AMD EPYC)."]}}